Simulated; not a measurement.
{"formula": "Na2MnP5O15", "space_group": "P2_1/m", "property": "refractive index and optical absorption", "method": {"name": "r²SCAN+U by independent particles, moved to HSE06's gap, without excitons, local fields, phonons or spin–orbit coupling", "program": "dft", "known_error": "We have no test on magnets, and in our tests on 54 other crystals with direct gaps over 1.2 eV, it missed the refractive index measured below the gap by 3% on average."}, "notes": ["In a magnet one shift for all transitions is crude, and those within an ion's own shell, which colour many such crystals, are missing.", "The onsets share the error of HSE06's gap. In our tests on 44 magnetic insulators of 3d metals, HSE06 missed the measured gap, mostly an edge of absorption, by 0.7 eV on average, and was usually too wide.", "The remaining notes are on the crystal's structure and ground state.", "In our tests on oxides, the gap in r²SCAN with a U missed measured ones by 0.5 eV on average, and was about as often too wide as too narrow.", "r²SCAN+U can choose the wrong magnetic order, or give one to a crystal that really has none."], "caution": "Some of these results are doubtful; see the notes after them.", "values": {"refractive_index_at_long_wavelengths": 1.58, "electronic_permittivity": 2.51, "refractive_index_at_589_nm": 1.6, "refractive_index_at_589_nm_by_polarisation": {"at 41° from a": 1.57, "along b": 1.59, "at 27° from c": 1.65}, "birefringence_at_long_wavelengths": 0.064, "birefringence_at_589_nm": 0.076, "abbe_number": 41, "onset_of_direct_absorption_at_1_per_μm_eV": 4.15, "onset_above_band_gap_eV": 0.57, "onset_of_direct_absorption_at_10_per_μm_eV": 4.25, "direct_absorption_at_589_nm_per_μm": 0, "efficiency_of_an_ideal_solar_cell_0.5_μm_thick_by_direct_absorption_percent": 0.2}, "structure": {"cell": {"a": 5.205, "b": 13.519, "c": 8.769, "beta": 103.49}, "sites": [["Na", "4f", 0.4241, 0.1097, 0.3713], ["Mn", "2a", 0, 0, 0], ["P", "2e", 0.9553, 0.25, 0.4937], ["P", "4f", 0.1504, 0.0777, 0.6895], ["P", "4f", 0.4809, 0.6401, 0.0129], ["O", "2e", 0.215, 0.25, 0.4523], ["O", "2e", 0.4925, 0.25, 0.0418], ["O", "2e", 0.7039, 0.25, 0.3737], ["O", "4f", 0.0101, 0.0112, 0.7832], ["O", "4f", 0.0604, 0.6582, 0.388], ["O", "4f", 0.1936, 0.6225, 0.0087], ["O", "4f", 0.2843, 0.0296, 0.5787], ["O", "4f", 0.3604, 0.1442, 0.8103], ["O", "4f", 0.3844, 0.0762, 0.0834]], "relaxed_in": "r²SCAN+U (U = 1.7 eV on Mn)", "starting_structure": "a measured one from the Crystallography Open Database"}, "ground_state": {"method": "r²SCAN+U", "program": "dft", "energy_above_hull_meV_per_atom": 0, "magnetic_order": "antiferromagnetic"}, "notes_on_the_results": {"notes": ["Every transition is moved up by 1.52 eV, which makes the least direct gap 3.58 eV, as in HSE06. That is also its band gap.", "The transition across r²SCAN+U's least direct gap is forbidden or nearly so: its Kane energy 2|p|²/m is under 0.01 eV. No transition at that point up to 3.0 eV higher has a mean Kane energy of 1 eV.", "Direct absorption that is under 1 per μm, but can still matter in a thick piece, begins at the least direct gap of 3.58 eV.", "Some polarisation reaches 1 per μm at 3.59 eV, but from 3.64 to 4.14 eV none does, and only at 4.19 eV do they all. The first polarisation lies along b and the last at 33° from a, 90° apart. In between, the strongest absorption falls back to 0.00 per μm, at 4.00 eV.", "Up to 11 eV, the mean ε₂, smoothed by 0.1 eV, has 6 peaks, of which the lowest in energy and the most prominent are 0.65 at 4.5 eV, 0.65 at 4.9 eV, 0.68 at 7.1 eV and 0.74 at 7.8 eV.", "A weaker band lies below the main absorption, and the onset at 1 per μm may be either's."]}, "run_times": {"this_property": ["HSE06 single point with band energies (92 atoms, 4 k-points, bands at 1 k-point, spin-polarised): 66 s on 32 vCPUs (AMD EPYC).", "r²SCAN+U single point with independent-particle optics (92 atoms, 40 k-points, 577 bands, k·p interpolation between the k-points, spin-polarised): 5.9 min on 16 vCPUs (AMD EPYC).", "r²SCAN+U single point with independent-particle optics (92 atoms, 40 k-points, 1 k-point for the optics, 147 empty bands, spin-polarised): 3.8 min on 16 vCPUs (AMD EPYC).", "Together these used 3.2 vCPU-hours."]}}